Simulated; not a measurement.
{"formula": "SbP2", "space_group": "C2/m", "property": "plasma frequency and Fermi velocity", "method": {"name": "r²SCAN+rVV10", "program": "The DFT code and BoltzTraP2 26.3.1", "known_error": "In our tests on 28 metals, its plasma frequencies missed the measured ones by 13% in the median and were mostly too high, most of all in the magnets Fe and FeSn, at 1.7 and 2.6 times the measured."}, "notes": ["BoltzTraP2 interpolated the bands from 2953 irreducible k-points. The sums over the Fermi surface are at 300 K, without spin–orbit coupling. The plasma frequency is Drude's, unscreened. All electrons are taken to have one mean free path λ, which isn't calculated. Correlations that make electrons heavier are left out."], "values": {"plasma_frequency_eV": 2.23, "rms_fermi_velocity_1e5_m_per_s": 6.47, "resistivity_times_mean_free_path_1e-16_ohm_m2": 68.7, "lowest_plasma_frequency_eV": 1.5, "highest_plasma_frequency_eV": 2.63, "resistivity_times_mean_free_path_along_best_axis_1e-16_ohm_m2": 52.7, "resistivity_times_mean_free_path_along_worst_axis_1e-16_ohm_m2": 118}, "structure": {"cell": {"a": 12.414, "b": 3.701, "c": 6.295, "beta": 96.73}, "sites": [["Sb", "4i", -0.0005, 0, 0.2571], ["P", "4i", 0.307, 0, 0.5197], ["P", "4i", 0.3559, 0, 0.1947]], "relaxed_in": "r²SCAN+rVV10", "starting_structure": "a calculated one from the Alexandria database"}, "ground_state": {"method": "r²SCAN+rVV10", "program": "dft", "energy_above_hull_meV_per_atom": 101, "magnetic_order": "none"}, "notes_on_the_results": {"notes": ["The plasma frequency is 2.63 eV at 11° from c, 2.41 along b and 1.50 at 11° from the normal to the bc plane, with a root mean square of 2.23. On their own k-mesh, these sums have 0.11 states per eV and atom at the Fermi level.", "The resistivity times λ is 52.7 × 10⁻¹⁶ Ω m² at 21° from c, 61.7 along b and 118 along [101], with a harmonic mean of 68.7.", "The remaining notes are on the crystal's structure and ground state.", "Another structure of this formula, one from Alexandria in space group C2/m too but with its atoms arranged differently, lies 48 meV per atom below the crystal."]}, "run_times": {"this_property": ["r²SCAN+rVV10 single point with band energies, 7 runs (6 atoms, 384 k-points): from 4 s (bands at 148 k-points) to 31 s (bands at 2,953 k-points) on 16 vCPUs, summing to 98 s.", "BoltzTraP2, band interpolation and Boltzmann transport, 4 runs (6 atoms, 2 bands): from 3 s (148 irreducible k-points) to 48 s (2,953 irreducible k-points) on 4 vCPUs (AMD EPYC), summing to 61 s.", "Together these used 30 vCPU-minutes."]}}